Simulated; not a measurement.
{"formula": "AgScSnSe4", "space_group": "Imma", "property": "electric field gradients and quadrupole couplings", "method": {"name": "r²SCAN+rVV10", "program": "dft", "known_error": "In our tests on 74 crystals, 83 quadrupole couplings of various elements lay typically 10% from the measured ones, and within 25% four times in five, though small ones can be far off."}, "notes": ["The gradients are for atoms at rest. Vzz is the tensor's principal value of largest size. A coupling is the size of eQVzz/h, for the isotope's tabulated quadrupole moment Q (Stone, IAEA, INDC(NDS)-0833, 2021). A site's number counts its element's sites in the structure's order.", "Spin–orbit coupling is left out, which can move the gradients at and beside Sn. In our tests it moved some heavy elements' by next to nothing, and Bi's in Bi₂Se₃ by over half.", "The remaining notes are on the crystal's structure and ground state.", "r²SCAN+rVV10 puts Cu's and Ag's filled d levels too high, so such a compound's gap is typically 0.6 to 1.1 eV too narrow, and can close."], "caution": "Some of these results are doubtful; see the notes after them.", "structure": {"cell": {"a": 7.874, "b": 8.018, "c": 11.218}, "sites": [["Ag", "4e", 0, 0.25, 0.636], ["Sc", "4c", 0.25, 0.25, 0.25], ["Sn", "4a", 0, 0, 0], ["Se", "8h", 0, 0.0199, 0.2406], ["Se", "8i", 0.2362, 0.25, 0.0061]], "relaxed_in": "r²SCAN+rVV10", "starting_structure": "a calculated one from the Alexandria database"}, "values": {"sites": {"Ag": {"Vzz_1e21_V_per_m2": -0.74, "asymmetry": 0.63}, "Sc": {"Vzz_1e21_V_per_m2": 1.22, "asymmetry": 0.15, "Vzz_axis": "at 77° to its shortest bond (to Se)", "isotope": "45Sc", "quadrupole_coupling_size_MHz": 6.5, "highest_NQR_line_MHz": 1.39}, "Sn": {"Vzz_1e21_V_per_m2": -2.42, "asymmetry": 0.83}, "Se1": {"Vzz_1e21_V_per_m2": 18.3, "asymmetry": 0.44}, "Se2": {"Vzz_1e21_V_per_m2": -18.2, "asymmetry": 0.6}}}, "ground_state": {"method": "r²SCAN+rVV10", "program": "dft", "energy_above_hull_meV_per_atom": 20, "magnetic_order": "none"}, "notes_on_the_results": {"notes": ["Among the atoms of Sc, Vzz lies along 2 different directions.", "At Ag, Sn, Se1 and Se2, a coarser mesh of k-points may change the gradient by up to a quarter, or by 0.04 × 10²¹ V/m² where it is small.", "Where the asymmetry is near 1, Vzz's sign and axis say little."]}, "run_times": {"this_property": ["r²SCAN+rVV10 single point with electric field gradients, 2 runs (14 atoms): 27 s (288 k-points) and 31 s (8×8×8 k-mesh) on 16 vCPUs (AMD EPYC)."]}}